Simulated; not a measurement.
{"formula": "PrNi2As2", "space_group": "P4/nmm", "property": "plasma frequency and Fermi velocity", "method": {"name": "r²SCAN", "program": "Our DFT code and BoltzTraP2 26.3.1", "known_error": "In our tests on 28 metals, its plasma frequencies missed the measured ones by 13% in the median and were mostly too high, most of all in the magnets Fe and FeSn, at 1.7 and 2.6 times the measured."}, "notes": ["BoltzTraP2 interpolated the bands from 780 irreducible k-points. The sums over the Fermi surface are at 300 K, without spin–orbit coupling. The plasma frequency is Drude's, unscreened. All electrons are taken to have one mean free path λ, which isn't calculated. Correlations that make electrons heavier are left out.", "The remaining notes are on the crystal's structure and ground state.", "Pr is calculated as trivalent, with its 4f electrons held in the core, so their moment and levels are left out. Its PAW file is pslibrary's, regenerated with an added f projector that was set by agreement with VASP."], "caution": "The crystal's structure or ground state is in some doubt; see the notes after the results.", "values": {"plasma_frequency_eV": 3.89, "rms_fermi_velocity_1e5_m_per_s": 5.38, "resistivity_times_mean_free_path_1e-16_ohm_m2": 18.5, "lowest_plasma_frequency_eV": 3.07, "highest_plasma_frequency_eV": 4.24, "resistivity_times_mean_free_path_along_best_axis_1e-16_ohm_m2": 15.2, "resistivity_times_mean_free_path_along_worst_axis_1e-16_ohm_m2": 32.7}, "structure": {"origin_choice": 2, "cell": {"a": 4.216, "c": 9.408}, "sites": [["Pr", "2c", 0.25, 0.25, 0.2474], ["Ni", "2a", 0.75, 0.25, 0], ["Ni", "2c", 0.25, 0.25, 0.6162], ["As", "2b", 0.75, 0.25, 0.5], ["As", "2c", 0.25, 0.25, 0.8721]], "relaxed_in": "r²SCAN", "starting_structure": "a calculated one from the Materials Project"}, "ground_state": {"method": "r²SCAN", "program": "our DFT code", "energy_above_hull_meV_per_atom": 0, "magnetic_order_without_4f_moments": "none"}, "notes_on_the_results": {"notes": ["The plasma frequency is 4.24 eV in the ab plane and 3.07 along c, with a root mean square of 3.89. On their own k-mesh, these sums have 0.33 states per eV and atom at the Fermi level.", "The resistivity times λ is 15.2 × 10⁻¹⁶ Ω m² in the ab plane and 32.7 along c, with a harmonic mean of 18.5.", "The remaining notes are on the crystal's structure and ground state.", "Learned potentials relaxed some other structures of this formula and put them higher, and DFT didn't calculate them, so one may still be lower."]}, "run_times": {"this_property": ["Our DFT code, r²SCAN single point with band energies (10 atoms, 294 k-points, bands at 56 k-points): 21 s on 4 vCPUs (AMD EPYC).", "Our DFT code, r²SCAN single point with band energies, 6 runs (10 atoms, 294 k-points): from 9 s (bands at 312 k-points) to 21 s (bands at 320 k-points) on 16 vCPUs (AMD EPYC), summing to 89 s.", "BoltzTraP2, band interpolation and Boltzmann transport, 4 runs (10 atoms): from 3 s (6 bands, 56 irreducible k-points) to 9 s (7 bands, 780 irreducible k-points) on 4 vCPUs (AMD EPYC), summing to 23 s.", "Together these used 27 vCPU-minutes."]}}